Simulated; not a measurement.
{"step": "C2H4* → 2 CH2*", "face": "Al₃Sc(111)", "about": "Part of a network of reactions for the thermal atomic layer deposition of Al3Sc on itself. The slab was cut from the crystal at rev-vdW-DF2's lattice (a = 4.094 Å), and is 7.3 Å thick, with its lowest 50% of atoms held and Al and Sc outermost. In rev-vdW-DF2 it had the lowest surface energy of 9 endings of 5 low-index faces that aren't polar, each in its smallest cell, at chemical potentials midway between those of the film's equilibria with its two neighbouring solids. In rev-vdW-DF2's tests of this slab with Cl, CO and an adatom, a finer k-mesh than the energies' moved an energy of adsorption by up to 0.03 eV (2.3%), a wider cell (where the site was the same) by 0.04 eV (2.8%), and more held layers by 0.11 eV (7.6%), where the percentages are of those energies' mean size.", "method": "Plane-wave PAW DFT in our DFT code. rev-vdW-DF2 made the structures and vibrations, from starts that learned potentials proposed, and r²SCAN+rVV10, optB88-vdW and RPBE are single points on those structures. optB88-vdW is close kin to rev-vdW-DF2, so their agreement shows little, and RPBE has no dispersion, so it binds large fragments too weakly. A star marks what is adsorbed. Each fragment is alone in its cell on a clean face, where a film that grows is crowded and rough. Energies are electronic, with no zero-point energy unless they say so. The slab is Al48Sc16, with its lowest 32 atoms held, in a cell of 1.16 nm² by 22.5 Å, with a dipole correction. Its k-mesh is 2×2 shifted for structures and 3×3 shifted for energies, which are extrapolated from a Gaussian smearing of 0.2 eV. Each energy had a search for lower electronic states. rev-vdW-DF2's also tested for a magnet, and the other methods have spin only where it found one. Wavenumbers are with the slab held still, so by the reduced mass the stretch of a bond to one of its atoms is too low, by up to about half where that atom is much the lighter. Reactants and products are each at their lowest found, and apart, from runs that aren't among those timed here. Free molecules and solids were relaxed in rev-vdW-DF2 too, in cells and meshes of their own, and each method has one cutoff for them and the slab. Atoms count as bonded within 1.22 times the sum of their covalent radii plus 0.1 Å, and hollows of different stacking aren't told apart.", "search": "The learned potential PET-MAD began 18 scans and 40 guesses with the bonds half made, and refined the lowest, which it also tried at 24 other places. Another learned potential climbed from 32 copies of the lowest tops. DFT tried 4 of the lowest paths, and a lower one may exist. Moves between sites and conformers are taken to be faster than the step. One calculator jumped between all these structures, which is the likely cause of any warning on its trajectory's energy.", "known_errors": ["Against 15 barriers of small molecules on Ru, Rh, Ir and NiAl, derived from measurements (three are those of functionals that match molecular beams, one of them RPBE), the mean absolute error was 0.41 eV (46% of the mean size) in rev-vdW-DF2, 0.50 (55%) in r²SCAN+rVV10, 0.35 (39%) in optB88-vdW and 0.16 (18%) in RPBE. On average rev-vdW-DF2 put the 7 from the gas 0.56 eV (77%) too low, the 5 splittings on the surface 0.29 eV (31%) too low and the 3 recombinations 0.28 eV (22%) too high. In rev-vdW-DF2, 29 differences between them of over 0.2 eV (0.87 on average) were 58% off, and 86% had the right sign. So rev-vdW-DF2 missed our pass mark (0.2 eV and 25%, with differences under 50% off and 85% right in sign). RPBE met it. Trends between faces are barely tested. No measured case had a halogen, a precursor or a large ligand, or was on Mo or a silicide.", "A random 162 steps were searched again on PET-MAD alone, about three times as hard and from another seed. In rev-vdW-DF2 its top was over 0.1 eV lower (about 14% of a typical barrier) in 24, and that much higher in 11. Only 10 of the lower ones were converged saddles that lead to the products, and those were at most 0.5 eV lower.", "As a test of the program alone, VASP made r²SCAN+rVV10 single points on the same structures for 1099 steps of smaller fragments without spin. Its barriers differed from our DFT code's by a mean 0.004 eV (0.6% of their mean size), and by at most 0.03."], "outcome": "The top is a saddle that was converged on DFT's forces, with a negative curvature along its mode. DFT relaxations from its two sides gave the structures before and after it. Those could stop at 0.05 eV/Å, so either may be a shelf and no true minimum.", "top_above_the_reactants_eV": {"rev-vdW-DF2": 1.35, "r²SCAN+rVV10": 1.42, "optB88-vdW": 1.33, "RPBE": 1.41, "range": "0.09 eV, 7% of their mean size (0.09 eV without RPBE)"}, "top_above_the_free_molecule_eV": {"rev-vdW-DF2": 0.36, "r²SCAN+rVV10": 0.27, "optB88-vdW": 0.37, "RPBE": 1.15, "range": "0.88 eV, 164% of their mean size (0.10 eV without RPBE)", "signs": "agree"}, "reaction_energy_eV": {"rev-vdW-DF2": -0.57, "r²SCAN+rVV10": -0.67, "optB88-vdW": -0.63, "RPBE": -0.46, "range": "0.21 eV, 36% of their mean size (0.10 eV without RPBE)", "signs": "agree"}, "rates": {"about": "By transition-state theory, at kT/h over the highest in free energy of the top and the two sides, with no tunnelling, diffusion or count of equivalent paths. Where two fragments meet, a constant is per site, and is to be multiplied by both coverages. The adsorbate's atoms vibrate harmonically on a rigid slab, with imaginary modes and those under 50 cm⁻¹ raised to that, which understates the entropy of what is loosely bound.", "°C": [200, 300, 400], "forward": {"rev-vdW-DF2_zero_point_change_to_the_top_eV": -0.13, "rev-vdW-DF2_prefactor_over_the_top_at_300_°C_per_s": "2.6e+13", "log10_rate_constant_per_s": {"rev-vdW-DF2": [0.4, 2.7, 4.4], "r²SCAN+rVV10": [-0.4, 2.1, 3.9], "optB88-vdW": [0.5, 2.9, 4.5], "RPBE": [-0.3, 2.2, 4.0], "range": [0.9, 0.8, 0.6], "range_without_RPBE": [0.9, 0.8, 0.6]}}, "backward": {"rev-vdW-DF2_zero_point_change_to_the_top_eV": -0.05, "rev-vdW-DF2_prefactor_over_the_top_at_300_°C_per_s": "4.9e+13", "log10_rate_constant_per_s": {"rev-vdW-DF2": [-6.3, -2.8, -0.2], "r²SCAN+rVV10": [-8.1, -4.2, -1.5], "optB88-vdW": [-6.7, -3.1, -0.5], "RPBE": [-5.8, -2.3, 0.1], "range": [2.3, 1.9, 1.6], "range_without_RPBE": [1.8, 1.4, 1.3]}}, "from_the_gas": {"about": "Of an ideal gas that is trapped at every collision, and then either leaves or takes this step, on 15 sites a nm².", "collisions_per_site_and_s_at_10_Pa": [15000.0, 14000.0, 13000.0], "log10_chance_per_collision": {"rev-vdW-DF2": [-6.2, -5.6, -5.1], "r²SCAN+rVV10": [-5.2, -4.8, -4.4], "optB88-vdW": [-6.3, -5.6, -5.2], "RPBE": [-14.6, -12.5, -11.0], "range": [9.4, 7.7, 6.6], "range_without_RPBE": [1.1, 0.8, 0.8]}}}, "in_rev-vdW-DF2": {"apart": {"C2H4*": "C to 1 Al and 1 Sc (×2); H to 1 Sc", "CH2*": "C to 2 Al and 1 Sc; H to 1 Sc"}, "along_the_path": {"before": {"eV_against_the_top_on_the_structures_mesh": -1.36, "parting_C1–C4_Å": 1.53, "bonded": "C to 1 Al and 1 Sc (×2); H to 1 Sc"}, "top": {"eV_against_the_top_on_the_structures_mesh": 0.0, "parting_C1–C4_Å": 2.28, "bonded": "C to 2 Al and 1 Sc (×2)"}, "after": {"eV_against_the_top_on_the_structures_mesh": -0.51, "parting_C1–C4_Å": 2.87, "bonded": "C to 2 Al and 1 Sc (×2); H to 1 Sc"}}, "at_the_top": {"bonds_to_the_slab_Å": {"C1–Al(s)": [2.08, 2.35], "C1–Sc(s)": [2.33], "C4–Al(s)": [2.05, 2.54], "C4–Sc(s)": [2.31]}, "own_bonds_Å": {"C1–H2": 1.1, "C1–H3": 1.11, "C4–H5": 1.1, "C4–H6": 1.11}, "bader_charge_e": -1.99, "bader_charges_e": {"C1": -1.09, "H2": 0.04, "H3": 0.03, "C4": -1.02, "H5": 0.05, "H6": 0.0}, "work_function_eV": {"clean": 4.43, "with_it": 4.11}, "d_band_centre_of_the_bonded_atoms_when_clean_eV": 1.95, "largest_move_of_a_slab_atom_Å": 0.16, "wavenumbers_cm-1": "332i 118 157 202 357 423 453 509 674 699 824 861 1296 1316 2834 2900 2987 3033", "structure_Å": "C1 0.00 0.00 1.41; H2 0.37 -0.85 2.01; H3 -0.41 0.73 2.13; C4 1.87 1.30 1.47; H5 2.39 0.65 2.19; H6 1.32 2.07 2.05; Sc(s) 0.23 1.78 -0.08; Al(s) -1.34 -0.67 -0.03; Al(s) 1.69 -0.72 -0.06; Al(s) 3.16 1.88 -0.01"}}, "notes": ["No barrier was sought between the gas and its adsorbed state."], "run_times": ["a search for a fragment's poses with the learned potential PET-MAD (70 atoms): 94 s on 16 vCPUs (AMD EPYC).", "a search for a step's saddles with the learned potential PET-MAD (70 atoms): 709 s on 16 vCPUs (AMD EPYC).", "rev-vdW-DF2 search for a saddle and its ends in our DFT code, with the learned potential PET-MAD choosing the steps, 2 runs (70 atoms): 396 to 682 s each on 16 vCPUs (AMD EPYC).", "rev-vdW-DF2 relaxation of a slab in our DFT code (64 atoms): 17 s on 16 vCPUs (AMD EPYC).", "rev-vdW-DF2 single point on a slab in our DFT code, with a search for lower electronic states, 3 runs (64 to 70 atoms): 12 to 332 s each on 16 vCPUs (AMD EPYC).", "r²SCAN+rVV10 single point on a slab in our DFT code, with a search for lower electronic states, 2 runs (64 to 70 atoms): 69 to 85 s each on 16 vCPUs (AMD EPYC, Intel Xeon).", "optB88-vdW single point on a slab in our DFT code, with a search for lower electronic states, 2 runs (64 to 70 atoms): 21 to 29 s each on 16 vCPUs (AMD EPYC).", "RPBE single point on a slab in our DFT code, with a search for lower electronic states, 2 runs (64 to 70 atoms): 22 to 25 s each on 16 vCPUs (AMD EPYC).", "searches for saddles and their ends with a learned potential, and not DFT (70 atoms): 9 s on one shared H100.", "rev-vdW-DF2 force constants of an adsorbate by finite differences in our DFT code (70 atoms): 421 s on 16 vCPUs (AMD EPYC)."]}